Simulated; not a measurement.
{"material": "amorphous Ga₁₂Ge₆Te₈₂", "family": "selector and phase-change alloys", "design": {"base": "Te", "second": "Ge", "second_percent": 6, "third": "Ga", "third_percent": 12, "fourth": null, "fourth_percent": 0}, "nominal_atomic_percent": {"Ga": 12.0, "Ge": 6.0, "Te": 82.0}, "method": "One cell of this glass, which learned potentials quenched from the melt and DFT then relaxed. One cell's values scatter about the glass's. The melts were cooled under a load, which was chosen to bring six trial glasses near their measured densities. So fast a quench leaves more disorder than a real glass has, and the composition may really crystallise or unmix. VASP then calculated the cells in r²SCAN+rVV10 at one k-point, without spin. A cell counts as relaxed if no force is over 0.15 eV/Å. A learned potential proposes how the ions follow a strain or a field, and directions in which it slides are pinned. That can leave one cell's modulus a fifth too high. The moduli are Voigt's averages, an upper bound. Neighbours are counted within 0.4 Å of the sum of their covalent radii but not across four-membered rings, and their means are over the atoms. The mean bond length averages each kind of bond's median. The formation energy is from the elements' crystals and molecules, whose runs had their own cutoff and k-meshes, with no correction. The electrons' responses are plain r²SCAN's. The spectrum is of independent electrons on a finer mesh, with the empty bands raised by HSE06's shift. Tauc's line is fitted where α is 100,000 to 400,000 per cm. The index is at 1550 nm, from that spectrum alone. The index leaves out the defects' absorption, below the Tauc gap or under 0.25 eV in r²SCAN. A nearly gapless cell's index can be a fifth from the others'.", "check_against_measurements": {"summary": "Against measurements on chalcogenide films and glasses, this method's mean error, and its root-mean-square error in a change, were: density 3% low and 4% (32 cases, and 1 with no value); Young's modulus 14% low and 20% (32 cases); index 7% high and 11% (18 cases); dielectric constant κ 4% high and 24% (8 cases, and 2 with no value); Tauc gap 22% low and 29% (27 cases). Over amorphous materials of all sorts, they were 1% high and 2% for 50 bond lengths, and 1% high and 13% for 53 coordination numbers. Between like materials the Tauc gap did no better than predicting no change. There were too few cases to judge dielectric constant κ. No formation energy or thermal conductivity was compared.", "properties": {"density": {"bar": "met", "least_change_taken_as_resolved": "10%"}, "Young's modulus": {"bar": "missed, with an error in a change of 20%, against a bar of 13% and 44% for predicting no change", "least_change_taken_as_resolved": "22%"}, "refractive index": {"bar": "missed, with an error in a change of 11%, against a bar of 3.5% and 22% for predicting no change", "least_change_taken_as_resolved": "13%"}, "mean bond length": {"bar": "missed, with an error in a change of 2.7% among films, against a bar of 2% and 22% for predicting no change", "least_change_taken_as_resolved": "4%"}, "mean coordination number": {"bar": "missed, with an error in a change of 13% (15% among films), against a bar of 10% and 69% for predicting no change", "least_change_taken_as_resolved": "17%"}}, "failed": {"Tauc gap, between like materials": "an error in a change of 29%, against a bar of 9% and 24% for predicting no change"}}, "atoms_in_the_cell": {"Ga": 12, "Ge": 6, "Te": 82}, "density_g_per_cm3": 5.497, "youngs_modulus_gpa": 22.36, "mean_coordination": 2.68, "mean_bond_length_angstrom": 2.736, "formation_energy_ev_per_atom": -0.029, "bulk_modulus_gpa": 17.545, "shear_modulus_gpa": 8.683, "failures": [], "structure_from_the_learned_potential": {"cubic_cell_side_angstrom": 15.081, "positions_angstrom": {"Ga": [[8.644, 1.05, 0.724], [5.87, 2.526, 11.44], [7.468, 5.973, 12.833], [8.04, 9.974, 12.509], [6.889, 7.428, 9.828], [8.013, 6.407, 5.881], [10.106, 0.135, 11.514], [10.898, 3.171, 6.161], [14.488, 8.956, 13.436], [13.494, 7.213, 10.486], [10.097, 12.926, 13.9], [14.895, 2.775, 5.307]], "Ge": [[12.121, 1.504, 14.531], [4.898, 4.47, 7.885], [0.964, 5.736, 7.514], [12.89, 12.782, 5.929], [4.281, 0.73, 8.443], [8.02, 3.399, 3.722]], "Te": [[6.835, 12.85, 7.124], [2.403, 1.296, 10.224], [6.313, 5.283, 4.248], [8.237, 14.759, 13.568], [4.778, 8.734, 2.988], [2.048, 10.267, 10.884], [3.149, 8.383, 9.038], [7.4, 5.28, 8.292], [10.266, 4.465, 2.751], [4.313, 11.47, 3.68], [10.378, 9.158, 4.312], [12.046, 7.059, 0.834], [10.604, 5.71, 5.411], [9.741, 12.494, 7.831], [10.214, 11.901, 3.346], [10.662, 4.98, 9.813], [7.201, 12.185, 2.935], [4.593, 6.775, 0.66], [4.018, 4.096, 10.303], [0.323, 3.282, 7.77], [14.283, 6.438, 14.347], [1.993, 8.565, 13.028], [14.802, 4.893, 3.73], [12.662, 5.409, 12.227], [6.348, 0.342, 10.03], [4.271, 3.71, 14.882], [1.781, 8.303, 2.355], [9.025, 7.715, 11.419], [6.905, 14.357, 4.801], [14.687, 7.181, 5.78], [2.397, 2.201, 2.334], [10.116, 3.125, 15.067], [12.18, 6.725, 8.291], [3.754, 13.473, 7.449], [0.976, 0.622, 4.232], [14.334, 2.249, 0.604], [13.945, 10.732, 0.241], [10.999, 12.724, 11.456], [11.102, 14.587, 6.488], [13.722, 8.552, 2.44], [9.618, 10.444, 14.574], [8.15, 3.655, 11.928], [12.257, 1.549, 11.975], [3.75, 14.973, 1.588], [5.093, 11.603, 10.562], [1.392, 11.368, 3.873], [12.552, 1.787, 4.691], [2.048, 4.473, 13.335], [13.171, 9.607, 11.345], [1.023, 14.025, 0.18], [14.895, 9.579, 7.514], [4.851, 1.365, 13.569], [1.104, 13.957, 10.594], [4.607, 2.353, 6.422], [8.501, 2.221, 6.003], [8.914, 7.606, 2.244], [2.008, 11.447, 0.145], [0.793, 2.072, 13.358], [3.443, 6.267, 6.65], [11.696, 2.63, 8.659], [4.198, 13.503, 12.437], [2.242, 10.208, 6.261], [7.258, 9.672, 1.32], [5.597, 9.302, 13.261], [12.044, 10.752, 7.324], [7.247, 5.796, 0.376], [5.176, 6.884, 11.827], [6.607, 1.917, 2.103], [5.885, 9.321, 8.355], [8.076, 9.031, 6.011], [13.964, 14.524, 9.053], [9.085, 1.206, 9.278], [3.847, 14.569, 4.699], [13.112, 12.219, 3.454], [4.743, 12.279, 14.874], [7.916, 11.964, 10.843], [2.284, 5.552, 2.557], [14.019, 13.071, 13.445], [10.105, 14.934, 2.516], [11.936, 14.069, 0.444], [0.111, 13.608, 6.739], [0.957, 6.476, 10.024]]}}, "structure_relaxed_by_dft": {"cubic_cell_side_angstrom": 15.248, "positions_angstrom": {"Ga": [[8.776, 0.987, 0.792], [6.099, 2.64, 11.535], [7.709, 5.892, 12.838], [8.328, 10.016, 12.895], [7.044, 7.565, 10.027], [8.104, 6.482, 5.978], [9.978, 0.195, 11.731], [11.011, 3.394, 6.271], [14.857, 8.99, 13.736], [13.567, 7.534, 10.602], [10.231, 13.021, 14.11], [0.007, 2.558, 5.533]], "Ge": [[12.14, 1.573, 14.54], [5.111, 4.529, 8.057], [0.927, 5.666, 7.616], [13.006, 13.046, 5.831], [4.383, 0.731, 8.47], [8.171, 3.418, 3.776]], "Te": [[7.29, 13.03, 6.821], [2.656, 1.118, 10.469], [6.426, 5.263, 4.371], [8.278, 14.852, 13.806], [4.732, 8.685, 4.156], [2.206, 10.276, 11.208], [3.281, 8.267, 9.153], [7.607, 5.403, 8.434], [10.387, 4.552, 2.792], [4.266, 11.675, 4.184], [9.871, 9.351, 3.922], [11.862, 7.364, 0.374], [10.697, 5.883, 5.422], [9.9, 13.028, 7.873], [10.316, 12.506, 3.059], [10.778, 5.271, 9.82], [7.424, 12.663, 2.404], [4.935, 6.487, 0.699], [4.174, 4.119, 10.443], [0.586, 3.156, 7.966], [14.291, 6.482, 14.533], [2.209, 8.565, 13.438], [0.006, 4.549, 3.751], [12.714, 5.614, 12.245], [6.401, 0.279, 10.219], [3.789, 3.712, 15.053], [2.486, 8.031, 2.613], [9.212, 7.8, 11.624], [7.181, 14.56, 4.405], [14.928, 7.035, 5.744], [2.158, 2.018, 2.388], [10.148, 3.144, 0.034], [11.987, 7.474, 8.549], [3.915, 13.69, 7.436], [1.027, 0.356, 4.419], [14.376, 2.362, 0.36], [14.2, 10.738, 0.377], [10.824, 12.866, 11.504], [11.445, 15.096, 6.43], [12.998, 9.024, 2.239], [9.562, 10.728, 15.061], [8.485, 3.646, 11.779], [12.12, 1.647, 11.956], [3.789, 15.106, 1.625], [4.638, 11.685, 10.878], [1.516, 11.427, 4.256], [12.767, 2.026, 4.775], [1.818, 4.474, 13.224], [13.748, 9.897, 11.593], [1.148, 14.144, 0.225], [14.838, 9.382, 7.337], [5.17, 1.683, 13.801], [1.173, 14.022, 10.533], [4.84, 2.432, 6.526], [8.664, 2.273, 6.051], [8.667, 7.612, 2.029], [2.055, 11.538, 0.25], [0.507, 2.032, 13.238], [3.527, 6.283, 6.891], [11.856, 2.962, 8.719], [4.202, 13.727, 12.723], [2.169, 10.171, 6.705], [6.235, 8.983, 1.518], [5.847, 9.346, 13.514], [11.76, 11.066, 7.053], [7.431, 5.342, 0.128], [5.366, 6.896, 12.028], [6.726, 1.897, 2.19], [5.917, 9.414, 8.582], [7.857, 9.118, 5.926], [14.174, 14.807, 9.091], [9.007, 0.983, 9.383], [4.033, 14.695, 4.678], [13.337, 12.7, 3.347], [4.826, 12.377, 15.062], [8.235, 11.874, 11.053], [2.609, 5.208, 2.935], [14.358, 13.935, 13.368], [10.47, 0.06, 2.561], [12.3, 14.242, 0.105], [0.082, 13.522, 6.9], [0.82, 6.577, 10.062]]}}, "run_times": ["melt and quench on a learned NEP in LAMMPS, and an anneal on PET-MAD-S 1.6, 6 runs (100 atoms): 1,139 to 2,509 s each on 4 vCPUs (AMD EPYC).", "r²SCAN+rVV10 relaxation in VASP, 6 runs (100 atoms): 1,147 to 2,853 s each on 16 vCPUs (AMD EPYC, Intel Xeon).", "r²SCAN response to a field in VASP (100 atoms): 8,005 s on 16 vCPUs (AMD EPYC).", "r²SCAN+rVV10 force constants in VASP (100 atoms): 906 s on 16 vCPUs (AMD EPYC).", "r²SCAN+rVV10 elastic constants in VASP, 6 runs (100 atoms): 1,324 to 3,988 s each on 16 vCPUs (AMD EPYC).", "HSE06 levels in VASP, 4 runs (100 atoms): 155 to 441 s each on 16 vCPUs (AMD EPYC, Intel Xeon).", "r²SCAN optical spectrum in VASP, 4 runs (100 atoms): 629 to 935 s each on 16 vCPUs (AMD EPYC).", "r²SCAN response to a field in VASP, with no result, 3 runs: 159 to 13,952 s each on 16 vCPUs (AMD EPYC)."]}